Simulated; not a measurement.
{"formula": "PtAu2Bi6", "space_group": "P-31m", "property": "relaxed structure and formation energy", "method": {"name": "r²SCAN+rVV10", "program": "dft"}, "notes": ["A learned potential took the relaxation's first steps, and DFT finished it. No distortion of lower symmetry was looked for, except any that an order of spins or orbitals brings, so the crystal may be unstable against one.", "The values with spin–orbit coupling rest on a further run, with no atom moved. All the others leave it out. In our tests on four compounds of Pb, formation energies lay 0.12 eV per atom below measured enthalpies on average without the coupling, and 0.03 below with it.", "The hull is built from a list of measured and predicted phases of these elements, in the same method. Most of those were relaxed by a learned potential and then loosely by DFT, which in a few left the potential's cell as it was.", "In our tests the cohesive energies of 22 transition metals missed by 0.4 eV per atom on average, and a compound carries its elements' errors in proportion.", "Without spin–orbit coupling, which lowers free atoms of Tl, Pb, Bi and Po, the cohesive energy is too high.", "The states at the Fermi level are averaged over about 0.1 eV.", "The formation energy is relative to fcc Pt, fcc Au and rhombohedral Bi.", "Our list of phases has no other structure of this formula, so none was compared."], "structure": {"cell": {"a": 7.177, "c": 5.704}, "sites": [["Pt", "1a", 0, 0, 0], ["Au", "2d", "1/3", "2/3", 0.5], ["Bi", "6k", 0.3536, 0, 0.2109]], "relaxed_in": "r²SCAN+rVV10", "before_relaxation": {"source": "a calculated one from the Alexandria database", "space_group": "P-31m", "cell": {"a": 7.228, "c": 5.912}, "sites": [["Pt", "1a", 0, 0, 0], ["Au", "2d", "1/3", "2/3", 0.5], ["Bi", "6k", 0.3567, 0, 0.2044]]}}, "values": {"formation_energy_eV_per_atom": -0.028, "energy_above_hull_meV_per_atom": 65, "cohesive_energy_eV_per_atom": 3.25, "band_gap_eV": 0.0, "states_at_fermi_level_per_eV_per_atom": 0.45, "unenhanced_sommerfeld_coefficient_mJ_per_K2_per_mol_of_atoms": 1.06, "density_g_per_cm3": 12.02, "volume_Å3_per_atom": 28.28, "magnetic_order": "none", "formation_energy_with_spin_orbit_eV_per_atom": 0.013, "band_gap_with_spin_orbit_eV": 0.0, "states_at_fermi_level_with_spin_orbit_per_eV_per_atom": 0.41, "dimensions_of_bonding": 3, "is_polar": false, "nearest_neighbours_Å": {"Pt–Bi": 2.81, "Au–Bi": 2.85}, "neighbours": {"Pt": "6 Bi at 2.81 Å [octahedron, angles 77 to 103°]", "Au": "6 Bi at 2.85 Å [octahedron, angles 87 to 94°]", "Bi": "1 Pt at 2.81 Å, 2 Au at 2.85 Å and 1 Bi at 3.19 Å"}, "lowest_mixture_of_other_formulas": [{"formula": "AuBi2", "space_group": "Pa-3", "share_of_atoms": 0.667, "formation_energy_eV_per_atom": -0.003, "structure_is_by_analogy": true}, {"formula": "PtBi2", "space_group": "Pbca", "share_of_atoms": 0.333, "formation_energy_eV_per_atom": -0.274, "structure_is_from": "the Materials Project"}], "energy_above_that_mixture_meV_per_atom": 65}, "notes_on_the_results": {"notes": ["No lower state came from starting with parallel spins."], "on_the_method": {"known_error": "On compounds with a large volume per atom in our tests, it missed measured formation enthalpies by 0.06 eV per atom and volumes by 1.7% on average. Its competing phases and elements may have used any of our builds. Put on one zero, their energies agreed within 0.13 meV per atom in nine of ten, but about one magnetic run in fifty ended in another state."}}, "run_times": {"relaxation_and_ground_state": ["The learned potential PET-MAD, first guess at the structure, which DFT may not use (9 atoms): 11 s on 4 vCPUs (AMD EPYC).", "r²SCAN+rVV10 single point, 4 runs (9 atoms): from 10 s (150 k-points, light settings) to 19 s (150 k-points, spin-polarised, light settings) on 4 vCPUs (AMD EPYC), summing to 63 s.", "r²SCAN+rVV10 single point (9 atoms, 441 k-points): 9 s on 16 vCPUs (AMD EPYC).", "r²SCAN+rVV10 relaxation (9 atoms, 162 k-points, 6 steps): 11 s on 16 vCPUs (AMD EPYC).", "r²SCAN+rVV10 single point with band energies (9 atoms, 252 k-points, bands at 133 k-points): 13 s on 16 vCPUs (AMD EPYC).", "r²SCAN+rVV10 single point with density of states (9 atoms, 80 k-points, 640-point k-mesh for the density of states): 9 s on 16 vCPUs (AMD EPYC).", "r²SCAN+rVV10+SOC single point with density of states (9 atoms, 80 k-points, 640-point k-mesh for the density of states): 24 s on 16 vCPUs (AMD EPYC).", "Together these used 23 vCPU-minutes."]}}